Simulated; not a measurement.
{"formula": "FeCu5Al2", "space_group": "P4/mmm", "property": "Bader charges", "method": {"name": "r²SCAN, with Bader's analysis of the density", "program": "our DFT code", "known_error": "In our tests on over 100 crystals, our DFT code's and VASP's mean charges of an element differed by 0.01 e in the median, and by about 0.3 e at most, in perchlorates, where our DFT code's match a calculation with all the electrons."}, "notes": ["Sites are numbered by element in the order of the structure's list, and are given only where an element's atoms differ by 0.05 e or more.", "A Bader charge is not an oxidation state: in a salt it's usually smaller, and in an alloy it also counts how the atoms share the space.", "Our own script averages the atoms' charges, and gives any maximum of the density on a bond between two like atoms of a non-metal or metalloid to those atoms.", "Electrons between the atoms, as in an electride, count as an atom's unless the density has a maximum there.", "The remaining notes are on the crystal's structure and ground state.", "r²SCAN puts the magnetic metals Cr, Fe and Co too low in energy beside many of their compounds, so one that has been made can seem unstable, most of all where that element is among its competing phases.", "r²SCAN can give a metal moments that are too large, or that the real one lacks, and can choose the wrong order."], "caution": "The crystal's structure or ground state is in some doubt; see the notes after the results.", "values": {"mean_charges_e": {"Fe": -0.15, "Cu": -0.6, "Al": 1.58}, "charges_of_unlike_sites_e": {"Cu1": -0.43, "Cu2": -0.64}, "mean_basin_volumes_Å3": {"Fe": 13.2, "Cu": 13.9, "Al": 7.3}}, "structure": {"cell": {"a": 3.713, "c": 7.066}, "sites": [["Fe", "1a", 0, 0, 0], ["Cu", "1d", 0.5, 0.5, 0.5], ["Cu", "4i", 0, 0.5, 0.2518], ["Al", "1b", 0, 0, 0.5], ["Al", "1c", 0.5, 0.5, 0]], "relaxed_in": "r²SCAN", "starting_structure": "a calculated one from the Open Quantum Materials Database"}, "ground_state": {"method": "r²SCAN", "program": "our DFT code", "energy_above_hull_meV_per_atom": 63, "magnetic_order": "ferromagnetic"}, "notes_on_the_results": {"notes": ["The remaining notes are on the crystal's structure and ground state.", "The crystal's relaxation moved far from the starting structure."]}, "run_times": {"this_property": ["Our DFT code, r²SCAN single point with Bader charges (8 atoms, 968 k-points, spin-polarised): 2.3 min on 4 vCPUs (Intel Xeon)."]}}